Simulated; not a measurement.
{"formula": "AuInGa2", "space_group": "R3m", "property": "plasma frequency and Fermi velocity", "method": {"name": "r²SCAN", "program": "The DFT code and BoltzTraP2 26.3.1", "known_error": "In our tests on 28 metals, its plasma frequencies missed the measured ones by 13% in the median and were mostly too high, most of all in the magnets Fe and FeSn, at 1.7 and 2.6 times the measured."}, "notes": ["BoltzTraP2 interpolated the bands from 638 irreducible k-points. The sums over the Fermi surface are at 300 K, without spin–orbit coupling. The plasma frequency is Drude's, unscreened. All electrons are taken to have one mean free path λ, which isn't calculated. Correlations that make electrons heavier are left out."], "values": {"plasma_frequency_eV": 7.95, "rms_fermi_velocity_1e5_m_per_s": 12.7, "resistivity_times_mean_free_path_1e-16_ohm_m2": 10.1, "lowest_plasma_frequency_eV": 7.76, "highest_plasma_frequency_eV": 8.33, "resistivity_times_mean_free_path_along_best_axis_1e-16_ohm_m2": 9.28, "resistivity_times_mean_free_path_along_worst_axis_1e-16_ohm_m2": 10.6}, "structure": {"cell": {"a": 4.289, "c": 15.953}, "sites": [["Au", "3a", 0, 0, 0], ["In", "3a", 0, 0, 0.178], ["Ga", "3a", 0, 0, 0.3955], ["Ga", "3a", 0, 0, 0.6033]], "relaxed_in": "r²SCAN", "starting_structure": "a calculated one from the Alexandria database"}, "ground_state": {"method": "r²SCAN", "program": "dft", "energy_above_hull_meV_per_atom": 134, "magnetic_order": "none"}, "notes_on_the_results": {"notes": ["The plasma frequency is 7.76 eV in the ab plane and 8.33 along c, with a root mean square of 7.95. On their own k-mesh, these sums have 0.32 states per eV and atom at the Fermi level.", "The resistivity times λ is 10.6 × 10⁻¹⁶ Ω m² in the ab plane and 9.28 along c, with a harmonic mean of 10.1."]}, "run_times": {"this_property": ["r²SCAN single point with band energies, 4 runs (4 atoms, 675 k-points): from 18 s (bands at 133 k-points) to 46 s (bands at 320 k-points) on 4 vCPUs (Intel Xeon), summing to 2.0 min.", "r²SCAN single point with band energies (4 atoms, 675 k-points, bands at 638 k-points): 9 s on 16 vCPUs (Intel Xeon).", "BoltzTraP2, band interpolation and Boltzmann transport, 3 runs (4 atoms, 5 bands): from 7 s (264 irreducible k-points) to 9 s (638 irreducible k-points) on 4 vCPUs (AMD EPYC), summing to 24 s.", "Together these used 12 vCPU-minutes."]}}